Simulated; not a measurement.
{"formula": "BaMn2Ga9", "space_group": "P6/mmm", "property": "optical response and colour of a metal", "method": {"name": "r²SCAN", "program": "dft", "known_error": "In our tests on 21 metals, its reflectance near 633 nm missed the measured one by 4 percentage points in the median, but by 19 to 28 in copper, TiN and AuAl₂, and in an earlier test by 38 in VN."}, "notes": ["The spectrum is that of independent particles, without local fields or spin–orbit coupling. The free electrons' damping isn't calculated, but taken as 0.1 eV. The transitions between bands are smeared by 0.1 eV, and their lifetimes, which would smooth peaks and dips, are left out.", "A reflectance is a flat surface's at normal incidence, and the colour is that of its mirror reflection in daylight. They and ε are means over polarisations. The film is free-standing and has that mean ε, and the sunlight is AM1.5G. The sphere is far smaller than the wavelength, and a value for a range is a mean over photon energy. The dip is the lowest clear local minimum from 390 to 750 nm, and its place is only rough.", "These are the figures of the magnetic order that is given, and can change much with that order. The plasma energy and colour can be far off if the moments are false.", "The lowest plasmon is taken as the first energy at which ε₁ rises through zero with an ε₂ under 2, or under 5 if that zero is sharp. The strongest peak of energy loss can lie far higher. Over 8 eV ε₁ often grazes zero, so the plasmon can be many eV wide, and another zero could have counted. Its energy hasn't been tested against measurement.", "The remaining notes are on the crystal's structure and ground state.", "r²SCAN can give a metal moments that are too large, or that the real one lacks, and can choose the wrong order."], "values": {"unscreened_plasma_energy_of_free_electrons_eV": 3.19, "least_unscreened_plasma_energy_over_polarisations_eV": 2.72, "polarisation_of_plasmon_and_onset": "along c", "lowest_plasmon_eV": 13.24, "interband_onset_eV": null, "reflectance_percent": {"450 nm": 57, "550 nm": 57, "633 nm": 58, "650 nm": 58}, "permittivity_at_633_nm": {"ε1": 1.4, "ε2": 27}, "dip_in_reflectance": {"wavelength_nm": 570, "reflectance_percent": 56}, "interband_ε2": {"0.5 eV": 68, "0.75 eV": 46, "1 eV": 43, "1.25 eV": 37, "1.5 eV": 30, "2 eV": 26, "3 eV": 19, "5 eV": 8.6}, "colour_CIELAB": {"L*": 80, "a*": -1, "b*": 0, "C*": 1}, "sunlight_absorbed_by_an_opaque_piece_percent": 40, "daylight_through_a_10_nm_film_percent": 16, "width_of_hyperbolic_range_eV": 0.0, "absorption_of_a_small_sphere_in_water_um2_per_um3": {"400 to 700 nm": 11, "700 to 1350 nm": 4.1}, "mean_interband_ε2_from_800_to_2500_nm": 42}, "structure": {"cell": {"a": 8.14, "c": 3.932}, "sites": [["Ba", "1a", 0, 0, 0], ["Mn", "2c", "1/3", "2/3", 0], ["Ga", "3f", 0.5, 0, 0], ["Ga", "6m", 0.2098, 0.4196, 0.5]], "relaxed_in": "r²SCAN", "starting_structure": "a calculated one, made by putting other elements into a structure from the Materials Project or the Crystallography Open Database and relaxing it with the learned potential PET-OMat"}, "ground_state": {"method": "r²SCAN", "program": "dft", "energy_above_hull_meV_per_atom": 86, "magnetic_order": "antiferromagnetic"}, "notes_on_the_results": {"notes": ["The free electrons' plasma energy is 3.19 eV (2.7 across c and 4.0 along c). The plasmon is given for light polarised along c, where the crystal conducts best. That polarisation's ε₁ first rises through zero at 1.07 eV, but with an ε₂ of 22 that is too damped to count as a plasmon. The lowest zero that is sharp, or has little loss, is the plasmon at 13.24 eV.", "For light polarised along c, the ε₂ of the transitions between bands is already over 1 at 0.3 eV, the lowest energy that is looked at, so no onset is given. A clear window, in which it stays under 1 just above the plasmon, is looked for only where the plasmon lies under 5 eV.", "At 633 nm, by axis, ε is 2.1 + 27i across c and −0.12 + 28i along c. Depending on the polarisation, it reflects 57% across c and 59% along c, a contrast of 2 points.", "The absorption of a small sphere of it in water has no strong, clear peak between 0.5 and 5 eV, but rises to 60 μm² per μm³ by 5 eV. The sphere's plasmon needs ε₁ near −3.5 and a small ε₂.", "From 0.3 eV, the lowest energy that is looked at, to 1.06 eV, ε₁ is negative for one polarisation and positive for another, and that is the widest of several such stretches. But to count as hyperbolic it has to be larger in size than ε₂ in both, and no such range is 0.05 eV wide. Within that stretch it comes nearest at 0.75 eV, where ε is 18 + 54i across c and −13 + 37i along c."]}, "run_times": {"this_property": ["r²SCAN single point with independent-particle optics (12 atoms, 468 k-points, 161 bands, k·p interpolation between the k-points, spin-polarised): 98 s on 16 vCPUs (AMD EPYC)."]}}